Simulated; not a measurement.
{"formula": "Mg6NiMnO8", "space_group": "P4/mmm", "property": "phonon spectrum", "method": {"name": "harmonic phonons by finite displacements in r²SCAN+U", "program": "The DFT code for the forces and phonopy 4.13 for the interpolation, with our own scripts for the force constants and sums", "known_error": "In our tests of r²SCAN on magnetic insulators, mostly with a U, the highest optical frequency at Γ, without any longitudinal shift, was typically 1% from the measured one and at worst 35% (17 crystals), and the entropy, which lacks the spins' part, up to 22% too low (4)."}, "notes": ["The force constants are from frozen waves at 6 distinct wavevectors, on a superlattice that is at least 8 Å across.", "Its magnetic state has less symmetry than its space group, as has any distortion that comes with it, which can split modes, and where it makes two kinds of one named point, the softer is listed.", "The LO–TO splitting is from Born charges and ε∞ found by perturbation theory with PBEsol+U, on the crystal as relaxed in PBEsol+U, with a U of 3.9 eV on Mn and 6.2 eV on Ni, so the longitudinal modes and the highest frequency are less sure than the rest.", "The optical frequencies at Γ are without the shift of the longitudinal modes.", "On a superlattice under 10 Å across the displacements may be off by 5% or more, since it has few of the long waves on which they rest.", "The sums over the modes are given whether or not the crystal survives to each temperature, and leave out anharmonicity, thermal expansion and the spins' part.", "An instability between the calculated wavevectors could be missed, as could a weak one to a uniform strain.", "The Debye temperature is that of a Debye spectrum with the same mean frequency, and can lie far from the usual one, which rests on the sound waves.", "The dispersion's lines are in the reciprocal axes of the conventional cell, and run from Γ up to the wave that doubles the primitive cell. A point with * is interpolated, which is least sure for the lowest branches, and can make a real mode imaginary. At ζ = 0 the longitudinal modes have their shift for that direction. On a superlattice under 10 Å across, a low mode with * can be off by half or more, as one was in our test of HfVGe. The moments make some equivalent directions unlike. Each line is only one of those, and its indices don't say which.", "The remaining notes are on the crystal's structure and ground state.", "In our tests on oxides, the gap in r²SCAN with a U missed measured ones by 0.5 eV on average, and was about as often too wide as too narrow.", "r²SCAN+U can choose the wrong magnetic order, or give one to a crystal that really has none."], "caution": "The crystal's structure or ground state is in some doubt; see the notes after the results.", "values": {"has_imaginary_modes": false, "highest_frequency_cm-1": 692, "optical_frequencies_at_gamma_cm-1": [166, 167, 195, 201, 207, 207, 207, 260, 269, 269, 276, 318, 318, 320, 324, 330, 358, 363, 363, 367, 378, 379, 384, 391, 391, 392, 397, 397, 397, 414, 414, 438, 440, 441, 442, 457, 476, 476, 498, 500, 520, 532, 532, 584, 626], "highest_longitudinal_frequency_at_gamma_cm-1": 681, "frequencies_at_zone_boundary_cm-1": {"Z": [99, 99, 110, 110, 148, 175, 203, 205, 210, 222, 223, 268, 268, 299, 304, 314, 314, 325, 334, 356, 362, 369, 374, 374, 375, 396, 396, 396, 399, 401, 404, 415, 415, 437, 437, 438, 442, 465, 467, 470, 482, 514, 516, 524, 524, 568, 644, 692], "X": [157, 166, 170, 177, 213, 224, 234, 240, 258, 261, 281, 288, 309, 311, 313, 318, 319, 322, 345, 349, 350, 354, 355, 376, 382, 388, 389, 391, 393, 395, 399, 416, 417, 417, 427, 434, 448, 461, 468, 471, 500, 506, 541, 558, 560, 588, 599, 606], "R": [165, 171, 180, 180, 203, 211, 248, 251, 251, 256, 261, 266, 310, 318, 323, 330, 331, 335, 351, 351, 352, 357, 362, 375, 376, 377, 387, 388, 395, 397, 398, 400, 402, 407, 417, 448, 451, 465, 476, 480, 497, 499, 517, 541, 574, 604, 607, 612], "A": [182, 192, 192, 207, 239, 240, 251, 254, 254, 254, 255, 258, 269, 269, 276, 300, 327, 337, 337, 341, 341, 347, 363, 364, 365, 373, 373, 374, 375, 397, 397, 402, 402, 431, 447, 455, 456, 456, 479, 488, 550, 550, 558, 572, 572, 576, 590, 622], "M": [184, 192, 192, 208, 234, 234, 247, 253, 255, 255, 258, 261, 284, 302, 302, 309, 326, 331, 331, 334, 334, 336, 339, 339, 345, 345, 348, 363, 382, 398, 402, 409, 428, 428, 428, 472, 472, 486, 504, 520, 546, 550, 550, 563, 563, 572, 584, 610]}, "dispersion_cm-1": {"(ζ, 0, 0)": {"ζ = 0": [0, 0, 0, 166, 167, 195, 202, 207, 207, 208, 260, 269, 270, 276, 318, 318, 320, 324, 330, 361, 363, 363, 377, 378, 384, 391, 391, 392, 397, 397, 397, 414, 414, 438, 440, 441, 442, 457, 476, 476, 491, 499, 520, 530, 532, 584, 626, 647], "ζ = 1/4*": [101, 104, 156, 191, 192, 195, 201, 204, 223, 246, 275, 283, 295, 295, 300, 304, 309, 349, 351, 358, 363, 363, 369, 373, 377, 386, 388, 389, 397, 402, 402, 414, 417, 420, 426, 440, 449, 450, 462, 491, 507, 510, 518, 519, 550, 584, 619, 635], "ζ = 1/2": [157, 166, 170, 177, 213, 224, 234, 240, 258, 261, 281, 288, 309, 311, 313, 318, 319, 322, 345, 349, 350, 354, 355, 376, 382, 388, 389, 391, 393, 395, 399, 416, 417, 417, 427, 434, 448, 461, 468, 471, 500, 506, 541, 558, 560, 588, 599, 606]}, "(ζ, ζ, 0)": {"ζ = 0": [0, 0, 0, 166, 167, 195, 201, 207, 207, 208, 260, 269, 269, 276, 318, 318, 320, 324, 330, 363, 363, 367, 373, 378, 384, 391, 391, 392, 397, 397, 397, 414, 414, 438, 440, 441, 442, 457, 476, 476, 492, 498, 520, 530, 532, 584, 626, 646], "ζ = 1/4*": [126, 146, 190, 195, 195, 204, 223, 223, 223, 250, 267, 280, 290, 298, 298, 312, 329, 330, 339, 351, 361, 364, 370, 372, 374, 387, 392, 393, 398, 400, 408, 414, 415, 417, 428, 435, 449, 454, 456, 468, 512, 527, 530, 536, 552, 586, 618, 634], "ζ = 1/2": [184, 192, 192, 208, 234, 234, 247, 253, 255, 255, 258, 261, 284, 302, 302, 309, 326, 331, 331, 334, 334, 336, 339, 339, 345, 345, 348, 363, 382, 398, 402, 409, 428, 428, 428, 472, 472, 486, 504, 520, 546, 550, 550, 563, 563, 572, 584, 610]}, "(0, 0, ζ)": {"ζ = 0": [0, 0, 0, 166, 167, 196, 201, 207, 207, 207, 264, 269, 269, 276, 318, 318, 320, 330, 330, 358, 363, 363, 367, 379, 384, 385, 391, 391, 397, 397, 397, 414, 414, 438, 440, 441, 442, 457, 476, 476, 498, 498, 500, 532, 532, 579, 626, 681], "ζ = 1/4*": [54, 54, 83, 146, 147, 199, 203, 208, 216, 217, 231, 268, 269, 283, 316, 316, 321, 326, 330, 356, 363, 366, 369, 376, 380, 394, 395, 395, 396, 397, 399, 414, 414, 438, 438, 439, 441, 463, 470, 470, 492, 506, 507, 529, 529, 572, 636, 687], "ζ = 1/2": [99, 99, 110, 110, 148, 175, 203, 205, 210, 222, 223, 268, 268, 299, 304, 314, 314, 325, 334, 356, 362, 369, 374, 374, 375, 396, 396, 396, 399, 401, 404, 415, 415, 437, 437, 438, 442, 465, 467, 470, 482, 514, 516, 524, 524, 568, 644, 692]}}, "density_of_states": {"bin_width_cm-1": 40, "percent_of_modes": [0, 0, 1, 2, 7, 7, 9, 8, 11, 17, 13, 7, 5, 5, 4, 3, 1, 0]}, "mean_frequency_cm-1": 369, "mean_frequency_by_element_cm-1": {"Mg": 337, "Ni": 220, "Mn": 227, "O": 429}, "debye_temperature_of_the_mean_frequency_K": 708, "widest_gap_cm-1": 0, "zero_point_energy_meV_per_atom": 68.6, "vibrational_free_energy_meV_per_atom": {"50 K": 69, "100 K": 68, "200 K": 63, "298 K": 50, "600 K": -23, "1000 K": -177}, "vibrational_entropy_J_per_K_mol_atoms": {"50 K": 0.2, "100 K": 2.0, "200 K": 8.7, "298 K": 15.4, "600 K": 30.5, "1000 K": 42.6}, "isochoric_heat_capacity_J_per_K_mol_atoms": {"50 K": 0.8, "100 K": 5.2, "200 K": 14.4, "298 K": 19.1, "600 K": 23.2, "1000 K": 24.3}, "isochoric_specific_heat_at_298_K_J_per_g_K": 0.787, "mean_on_site_force_constant_N_per_m": {"Mg": 178, "Ni": 187, "Mn": 194, "O": 184}, "rms_displacement_along_one_axis_at_298_K_Å": {"Mg": 0.065, "Ni": 0.061, "Mn": 0.063, "O": 0.065}, "rms_displacement_along_one_axis_at_0_K_Å": {"Mg": 0.048, "Ni": 0.038, "Mn": 0.039, "O": 0.052}, "rms_displacement_by_axis_at_298_K_Å": {"Mg": {"c": 0.065, "perpendicular to c": 0.066}, "Ni": {"c": 0.06, "perpendicular to c": 0.061}, "Mn": {"c": 0.066, "perpendicular to c": 0.062}, "O": {"c": 0.065, "perpendicular to c": 0.066}}}, "structure": {"cell": {"a": 4.243, "c": 8.473}, "sites": [["Mg", "1a", 0, 0, 0], ["Mg", "1c", 0.5, 0.5, 0], ["Mg", "4i", 0, 0.5, 0.249], ["Ni", "1b", 0, 0, 0.5], ["Mn", "1d", 0.5, 0.5, 0.5], ["O", "2e", 0, 0.5, 0.5], ["O", "2f", 0, 0.5, 0], ["O", "2g", 0, 0, 0.2501], ["O", "2h", 0.5, 0.5, 0.2419]], "relaxed_in": "r²SCAN+U (U = 2.4 eV on Ni and 1.7 eV on Mn)", "starting_structure": "a calculated one from the Materials Project"}, "ground_state": {"method": "r²SCAN+U", "program": "dft", "energy_above_hull_meV_per_atom": 20, "magnetic_order": "antiferromagnetic"}, "notes_on_the_results": {"notes": ["The zone's boundary is listed only where a wave doubles the cell. The softest mode there has 32% of its kinetic energy on Mn, 31% on Ni, 22% on O and 15% on Mg, and moves the atoms mostly perpendicular to c.", "The spectrum has no gap wider than 6 cm⁻¹.", "The forces are those of its calculated antiferromagnetic order at 0 K.", "The remaining notes are on the crystal's structure and ground state.", "Another structure of this formula, one from the Materials Project in space group P4/mmm too but with its atoms arranged differently, lies 6 meV per atom below the crystal.", "The lowest calculated mixture of competing phases rests on the fitted energy of Ni, with which that metal's compounds are usually off by 0.1 eV for each of its atoms, and seldom by over 0.3. Alloys and other metal-rich compounds of Ni are left out in r²SCAN+U, and one of them might lower the mixture."]}, "run_times": {"this_property": ["r²SCAN+U single point, 76 runs (spin-polarised): from 14 s (32 atoms, 72 k-points) to 84 s (64 atoms, 36 k-points) on 16 vCPUs, summing to 49 min.", "PBEsol+U single point (32 atoms, 36 k-points, spin-polarised): 16 s on 4 vCPUs (AMD EPYC).", "PBEsol+U single point (32 atoms, 108 k-points, spin-polarised): 14 s on 16 vCPUs (AMD EPYC).", "PBEsol+U relaxation (32 atoms, 36 k-points, spin-polarised, 6 steps): 13 s on 16 vCPUs (AMD EPYC).", "PBEsol+U single point with band energies, 2 runs (32 atoms, 108 k-points, spin-polarised): 21 s (bands at 41 k-points) and 26 s (bands at 72 k-points) on 16 vCPUs (AMD EPYC).", "PBEsol+U DFPT permittivity and Born charges with their ground state (32 atoms, 72 k-points, further k-points of its own for the field's response, spin-polarised): 52 s on 16 vCPUs (AMD EPYC).", "phonopy, phonon spectrum and thermal properties from given force constants (16 atoms): 4 s on 4 vCPUs (AMD EPYC).", "phonopy, phonon density of states from given force constants (16 atoms): 3 s on 4 vCPUs (AMD EPYC).", "phonopy, phonon dispersion from given force constants (16 atoms): 2 s on 4 vCPUs (AMD EPYC).", "Together these used 14 vCPU-hours."]}}